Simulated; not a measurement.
{"formula": "CuSnSbS4", "space_group": "Imma", "property": "relaxed structure and formation energy", "method": {"name": "r²SCAN", "program": "dft", "known_error": "On compounds other than oxides and halides in our tests, it missed measured formation enthalpies by 0.06 eV per atom and volumes by 1.6% on average. Its competing phases and elements may have used any of our builds. Put on one zero, their energies agreed within 0.13 meV per atom in nine of ten, but about one magnetic run in fifty ended in another state."}, "notes": ["A learned potential took the relaxation's first steps, and DFT finished it. No distortion of lower symmetry was looked for, except any that an order of spins or orbitals brings, so the crystal may be unstable against one.", "The values with spin–orbit coupling rest on a further run, with no atom moved. All the others leave it out.", "The hull is built from a list of measured and predicted phases of these elements, in the same method. Most of those were relaxed by a learned potential and then loosely by DFT, which in a few left the potential's cell as it was.", "In our tests the cohesive energies of 22 transition metals missed by 0.4 eV per atom on average, and a compound carries its elements' errors in proportion.", "The states at the Fermi level are averaged over about 0.1 eV.", "A label such as S1 counts that element's sites, in the structure's order.", "Our list of phases has no other structure of this formula, so none was compared.", "r²SCAN puts Cu's and Ag's filled d levels too high, so such a compound's gap is typically 0.6 to 1.1 eV too narrow, and can close."], "values": {"formation_energy_eV_per_atom": -0.339, "energy_above_hull_meV_per_atom": 64, "cohesive_energy_eV_per_atom": 3.41, "band_gap_eV": 0.0, "states_at_fermi_level_per_eV_per_atom": 0.19, "unenhanced_sommerfeld_coefficient_mJ_per_K2_per_mol_of_atoms": 0.46, "density_g_per_cm3": 4.7, "volume_Å3_per_atom": 21.83, "magnetic_order": "none", "formation_energy_with_spin_orbit_eV_per_atom": -0.332, "band_gap_with_spin_orbit_eV": 0.0, "states_at_fermi_level_with_spin_orbit_per_eV_per_atom": 0.2, "dimensions_of_bonding": 3, "is_polar": false, "nearest_neighbours_Å": {"Cu–S": 2.29, "Sn–S": 2.59, "Sb–S": 2.72}, "neighbours": {"Cu": "4 S (2 at 2.29 and 2 at 2.34 Å) [CuS₄ tetrahedron]", "Sn": "6 S (2 at 2.59 and 4 at 2.64 Å) [SnS₆ octahedron, angles 87 to 93°]", "Sb": "6 S (4 at 2.72 and 2 at 2.74 Å) [SbS₆ octahedron]", "S1": "1 Cu at 2.29 Å, 1 Sn at 2.59 Å and 2 Sb at 2.72 Å", "S2": "1 Cu at 2.34 Å, 2 Sn at 2.64 Å and 1 Sb at 2.74 Å"}, "shortest_distances_of_other_pairs_Å": {"Sb–Sb": 3.76, "Sn–Sb": 3.77, "Sn–Sn": 3.84}, "lowest_mixture_of_other_formulas": [{"formula": "Cu3SnS4", "space_group": "I-42m", "share_of_atoms": 0.381, "formation_energy_eV_per_atom": -0.435, "structure_is_from": "Alexandria"}, {"formula": "Sb2S3", "space_group": "Pnma", "share_of_atoms": 0.357, "formation_energy_eV_per_atom": -0.304, "structure_is_from": "the Materials Project"}, {"formula": "SnS2", "space_group": "P-3m1", "share_of_atoms": 0.143, "formation_energy_eV_per_atom": -0.492, "structure_is_from": "the Materials Project"}, {"formula": "Sn2S3", "space_group": "Pnma", "share_of_atoms": 0.119, "formation_energy_eV_per_atom": -0.491, "structure_is_from": "the Materials Project"}], "energy_above_that_mixture_meV_per_atom": 64}, "structure": {"cell": {"a": 7.512, "b": 7.683, "c": 10.589}, "sites": [["Cu", "4e", 0, 0.25, 0.6316], ["Sn", "4a", 0, 0, 0], ["Sb", "4c", 0.25, 0.25, 0.25], ["S", "8h", 0, 0.0059, 0.7557], ["S", "8i", 0.2415, 0.25, 0.9916]], "relaxed_in": "r²SCAN", "before_relaxation": {"source": "a calculated one from the Alexandria database", "space_group": "Imma", "cell": {"a": 7.563, "b": 7.736, "c": 10.682}, "sites": [["Cu", "4e", 0, 0.25, 0.6299], ["Sn", "4a", 0, 0, 0], ["Sb", "4c", 0.25, 0.25, 0.25], ["S", "8h", 0, 0.0055, 0.7546], ["S", "8i", 0.2427, 0.25, 0.9923]]}}, "notes_on_the_results": {"notes": ["Through its 4 S, Cu shares corners with 6 Sn and 6 Sb. Through its 6 S, Sn shares edges with 2 Sn and 4 Sb, and corners with 6 Cu. Through its 6 S, Sb shares edges with 4 Sn and 2 Sb, and corners with 6 Cu.", "The formation energy is relative to fcc Cu, grey Sn, rhombohedral Sb and orthorhombic S₈.", "No lower state came from starting with parallel spins.", "It has no gap, as the valence and conduction bands overlap, by at least 0.39 eV.", "With spin–orbit coupling it has no gap, as the valence and conduction bands overlap by at least 0.39 eV. Without it there is none, as they overlap by at least 0.39 eV. The two overlaps come from different k-points, so a change in them needn't all be the coupling's."]}, "run_times": {"relaxation_and_ground_state": ["The learned potential PET-MAD, first guess at the structure, which DFT may not use (14 atoms): 17 s on 4 vCPUs (AMD EPYC).", "r²SCAN single point, 2 runs (14 atoms): 13 s (3×3×3 k-mesh, spin-polarised) and 14 s (5×5×5 k-mesh, light settings) on 4 vCPUs (AMD EPYC).", "r²SCAN single point, 3 runs (14 atoms): from 10 s (5×5×5 k-mesh, spin-polarised, light settings) to 11 s (300 k-points) on 16 vCPUs (AMD EPYC), summing to 32 s.", "r²SCAN relaxation (14 atoms, 5×5×5 k-mesh, 5 steps): 17 s on 16 vCPUs (AMD EPYC).", "r²SCAN single point with band energies, 2 runs (14 atoms, 144 k-points): 22 s (bands at 153 k-points) and 36 s (bands at 434 k-points) on 16 vCPUs (AMD EPYC).", "r²SCAN single point with band energies (14 atoms, 144 k-points, bands at 14 k-points): 18 s on 4 vCPUs (AMD EPYC).", "r²SCAN single point with density of states (14 atoms, 4×4×4 k-mesh, 8×8×8 k-mesh for the density of states): 11 s on 16 vCPUs (AMD EPYC).", "r²SCAN+SOC single point with density of states (14 atoms, 4×4×4 k-mesh, 8×8×8 k-mesh for the density of states): 40 s on 16 vCPUs (AMD EPYC).", "r²SCAN+SOC single point with band energies (14 atoms, 4×4×4 k-mesh, bands at 12 k-points): 27 s on 16 vCPUs (Intel Xeon).", "Together these used 53 vCPU-minutes."]}}